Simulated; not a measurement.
{"formula": "ScZn4", "space_group": "I4/mmm", "property": "optical response and colour of a metal", "method": {"name": "r²SCAN", "program": "dft", "known_error": "In our tests on 21 metals, its reflectance near 633 nm missed the measured one by 4 percentage points in the median, but by 19 to 28 in copper, TiN and AuAl₂, and in an earlier test by 38 in VN."}, "notes": ["The spectrum is that of independent particles, without local fields or spin–orbit coupling. The free electrons' damping isn't calculated, but taken as 0.1 eV. The transitions between bands are smeared by 0.1 eV, and their lifetimes, which would smooth peaks and dips, are left out.", "A reflectance is a flat surface's at normal incidence, and the colour is that of its mirror reflection in daylight. They and ε are means over polarisations. The film is free-standing and has that mean ε, and the sunlight is AM1.5G. The sphere is far smaller than the wavelength, and a value for a range is a mean over photon energy. The dip is the lowest clear local minimum from 390 to 750 nm, and its place is only rough.", "The lowest plasmon is taken as the first energy at which ε₁ rises through zero with an ε₂ under 2, or under 5 if that zero is sharp. The strongest peak of energy loss can lie far higher. Over 8 eV ε₁ often grazes zero, so the plasmon can be many eV wide, and another zero could have counted. Its energy hasn't been tested against measurement."], "structure": {"cell": {"a": 3.829, "c": 11.162}, "sites": [["Sc", "2a", 0, 0, 0], ["Zn", "4d", 0, 0.5, 0.25], ["Zn", "4e", 0, 0, 0.3942]], "relaxed_in": "r²SCAN", "starting_structure": "a calculated one from the Alexandria database"}, "values": {"unscreened_plasma_energy_of_free_electrons_eV": 6.67, "least_unscreened_plasma_energy_over_polarisations_eV": 5.73, "polarisation_of_plasmon_and_onset": "across c", "lowest_plasmon_eV": 12.56, "interband_onset_eV": null, "reflectance_percent": {"450 nm": 49, "550 nm": 48, "633 nm": 57, "650 nm": 59}, "permittivity_at_633_nm": {"ε1": -5.4, "ε2": 11}, "dip_in_reflectance": {"wavelength_nm": 520, "reflectance_percent": 45}, "interband_ε2": {"0.5 eV": 76, "0.75 eV": 31, "1 eV": 25, "1.25 eV": 14, "1.5 eV": 10, "2 eV": 11, "3 eV": 17, "5 eV": 5.3}, "plasmonic_quality_−ε1/ε2_at_633_nm": 0.48, "colour_CIELAB": {"L*": 76, "a*": 7, "b*": 1, "C*": 7}, "sunlight_absorbed_by_an_opaque_piece_percent": 33, "daylight_through_a_10_nm_film_percent": 35, "width_of_hyperbolic_range_eV": 0.0, "absorption_of_a_small_sphere_in_water_um2_per_um3": {"400 to 700 nm": 18, "700 to 1350 nm": 5.0}, "mean_interband_ε2_from_800_to_2500_nm": 26}, "ground_state": {"method": "r²SCAN", "program": "dft", "energy_above_hull_meV_per_atom": 69, "magnetic_order": "none"}, "notes_on_the_results": {"notes": ["The free electrons' plasma energy is 6.67 eV (7.1 across c and 5.7 along c). The plasmon is given for light polarised across c, where the crystal conducts best. That polarisation's ε₁ first rises through zero at 2.80 eV, but with an ε₂ of 14 that is too damped to count as a plasmon. The lowest zero that is sharp, or has little loss, is the plasmon at 12.56 eV.", "Up to 8 eV, the mean ε₂ of the transitions between bands has a local peak of 18 at 3.2 eV. For light polarised across c, the ε₂ of the transitions between bands is already over 1 at 0.3 eV, the lowest energy that is looked at, so no onset is given. A clear window, in which it stays under 1 just above the plasmon, is looked for only where the plasmon lies under 5 eV.", "At 633 nm, by axis, ε is −7.8 + 11i across c and −0.72 + 12i along c. Depending on the polarisation, it reflects 62% across c and 46% along c, a contrast of 16 points.", "The absorption of a small sphere of it in water has no strong, clear peak between 0.5 and 5 eV, but rises to 87 μm² per μm³ by 5 eV. The sphere's plasmon needs ε₁ near −3.5 and a small ε₂.", "From 2.00 eV to 2.80 eV, ε₁ is negative for one polarisation and positive for another, and that is the widest of several such stretches. But to count as hyperbolic it has to be larger in size than ε₂ in both, and no such range is 0.05 eV wide. Within that stretch it comes nearest at 2.26 eV, where ε is −2.9 + 11i across c and 3.3 + 13i along c."]}, "run_times": {"this_property": ["r²SCAN single point with independent-particle optics (5 atoms, 800 k-points, 400-point k-mesh for the optics, 62 bands, k·p interpolation between the k-points): 43 s on 4 vCPUs (AMD EPYC)."]}}